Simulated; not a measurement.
{"series": "F in place of O at the dislocations of ZnO", "what_changes": "the dislocation", "about": "These values are gathered from the members' own records, and the series may have further members that aren't given here. A pair of members is compared in the methods that have both. The methods disagree on it if two put it in opposite orders, each by more than any stated margin, and it's otherwise too close to tell if one is within that margin. Signs are counted likewise. A percentage is null where the mean size is within the margin. Agreement between methods doesn't show that they're right.", "quantities": [{"quantity": "the binding energy at the best place found, with the Fermi level at mid-gap unless a note says otherwise, in eV (positive for attraction)", "methods_and_checks": ["Plane-wave PAW DFT, on periodic arrays of dislocations 1 to 4 nm apart. r²SCAN relaxed the structures, and the other methods are single points. This kind of calculation missed its small check against measurements. In Si, r²SCAN binds neutral O 44% and neutral B 90% more strongly than measured, and neutral Au 53% more weakly, though measurements average over sites. A weaker check of sites, mostly against images of nitride alloys, passed with 9 of 10: in eight cases in GaN, AlN and diamond (four from one experiment) r²SCAN puts the solute on the observed side of the core, as its size alone would, and in GaN it picks the dislocation that gathers more Al, but not the one that gathers more Mg. Binding energies in other hosts, and the charge levels, are unchecked."], "members": [{"member": "perfect basal screw dislocation (shuffle set)", "note": "Its charge is +1 at the core and +1 in the perfect crystal.", "r²SCAN": 0.36, "HSE06": 0.38, "dielectric-dependent r²SCAN hybrid": 0.4}, {"member": "threading edge (a-type) dislocation (8 ring)", "note": "Its charge is +1 at the core and +1 in the perfect crystal.", "r²SCAN": 0.81, "HSE06": 0.83, "dielectric-dependent r²SCAN hybrid": 0.89}, {"member": "threading screw (c-type) dislocation", "note": "Its charge is +1 at the core and +1 in the perfect crystal.", "r²SCAN": 0.99, "HSE06": 0.97, "dielectric-dependent r²SCAN hybrid": 0.98}, {"member": "threading mixed (a+c) dislocation", "note": "Its charge is +1 at the core and +1 in the perfect crystal. Its record lists doubts.", "r²SCAN": 0.92, "HSE06": 0.95, "dielectric-dependent r²SCAN hybrid": 0.98}], "agreement": {"margin": 0.03, "all methods": {"on_each_member's_sign": {"agree": 4, "disagree": 0}, "on_each_pair's_order": {"agree": 5, "disagree": 0, "too_close_to_tell": 1}}, "HSE06 against r²SCAN": {"on_each_member's_sign": {"agree": 4, "disagree": 0}, "on_each_pair's_order": {"agree": 5, "disagree": 0, "too_close_to_tell": 1}, "mean_difference": 0.0125, "mean_absolute_difference_as_percent_of_the_mean_size": 2.9, "mean_absolute_difference_in_changes_between_members_as_percent_of_their_mean_size": 7.5}, "dielectric-dependent r²SCAN hybrid against r²SCAN": {"on_each_member's_sign": {"agree": 4, "disagree": 0}, "on_each_pair's_order": {"agree": 5, "disagree": 0, "too_close_to_tell": 1}, "mean_difference": 0.0425, "mean_absolute_difference_as_percent_of_the_mean_size": 6.2, "mean_absolute_difference_in_changes_between_members_as_percent_of_their_mean_size": 14.5}}}]}